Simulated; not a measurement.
{"formula": "Ge3TeSe2", "space_group": "P3m1", "property": "point defect", "of": {"defect": "As on Ge's site", "site": ["Ge", "1b", "1/3", "2/3", 0.323]}, "method": {"name": "r²SCAN+rVV10 supercell at one k-point, searched from several starting structures in PBEsol, corrected for its size, and set against HSE06's band edges", "program": "VASP 6.6.1, with our DFT code for the band edges and the permittivity, and pydefect 0.10.1 for the correction"}, "notes": ["Charges from +1 to −1 were calculated, in a supercell of 54 atoms whose images lie 12.0 Å apart. There, at one mean-value k-point, away from Γ, VASP relaxed 14 defect structures with PBEsol, and then, with r²SCAN+rVV10, the best at each charge that the defect held. A relaxation stops, often at its first step in the second functional, once it is predicted to gain under 4 meV more in the first or 8 meV in the second, and that gain is counted. One that runs out of steps may have up to 50 meV left. The size correction (after Kumagai and Oba) uses a static permittivity of 35 to 99 by axis. Of three sites it is on the one that is lowest at a charge of +1, by 0.20 and 0.22 eV in PBEsol. Its other charges were started only there, and on another site its levels may differ.", "The remaining notes are on the crystal's structure and ground state.", "Without spin–orbit coupling, a narrow gap in r²SCAN+rVV10 of a compound of Sb, Te, Hg or Tl can be too wide as well as too narrow.", "With spin–orbit coupling a gap in r²SCAN+rVV10 is usually too narrow, so it needn't be nearer the real one than the gap without."], "caution": "Some of these results are doubtful; see the notes after them.", "structure": {"cell": {"a": 4.007, "c": 10.456}, "sites": [["Ge", "1a", 0, 0, 0], ["Ge", "1b", "1/3", "2/3", 0.323], ["Ge", "1c", "2/3", "1/3", 0.6801], ["Te", "1a", 0, 0, 0.4702], ["Se", "1b", "1/3", "2/3", 0.8038], ["Se", "1c", "2/3", "1/3", 0.1246]], "relaxed_in": "r²SCAN+rVV10", "starting_structure": "a calculated one from the Open Quantum Materials Database"}, "values": {"host_band_gap_eV": 0.69, "stable_charges": [1, -1], "further_charges_may_be_stable": true, "transition_levels": [{"charges": "+1/-1", "above_valence_band_eV": 0.65, "below_conduction_band_eV": 0.05}], "formation_energy_with_fermi_level_at_valence_band_top_eV": {"+1": 0.23, "-1": 1.52}, "formation_energy_with_fermi_level_in_mid_gap_eV": 0.58, "growth_for_these_energies": {"favours_the_defect": "most", "chemical_potentials_from_elements_at_0_K_eV": {"As": -0.13, "Ge": -0.07}, "in_equilibrium_with": ["the phases into which the crystal would decompose, in its place", "solid GeSe from Alexandria", "solid GeSe₂ from the Materials Project", "solid GeAsSe from the Materials Project"]}}, "ground_state": {"method": "r²SCAN+rVV10", "program": "our DFT code", "energy_above_hull_meV_per_atom": 55, "magnetic_order": "none"}, "notes_on_the_results": {"notes": ["Aligned by the mean electrostatic potential, HSE06's valence-band top lies 0.06 eV below r²SCAN+rVV10's, and its conduction-band bottom 0.09 eV above r²SCAN+rVV10's, whose gap is 0.54 eV with the supercell's settings. These values leave out spin–orbit coupling, which narrows the ground state's gap by 0.12 eV. Unless it is said below, a deep level stays put while those edges move, so its depth changes by that edge's shift.", "The level (+1/−1) takes more than one electron at once, but there the charge 0 lies 0.05 eV higher by a hydrogen-like estimate, so near that a negative U isn't shown.", "At a charge of +1, it has 3 Te at 2.66 to 2.69 Å and 3 Se at 3.24 to 3.30 Å, where Ge had 3 Te at 2.78 Å and 3 Se at 3.11 Å. At a charge of −1, it has 1 Ge at 2.59 Å, 2 Te at 2.64 to 2.74 Å and 1 Se at 2.77 Å, where Ge had 3 Te at 2.78 Å and 3 Se at 3.11 Å (of which 1 Te is now 3.64 Å away and 2 Se are now 3.43 to 3.72 Å away), and lies 1.0 Å off the site.", "These energies put the crystal 55 meV per atom above its competing phases of other formulas, so it is taken as level with them, which narrows the chemical potentials' range or fixes them.", "No growth is in equilibrium with so unstable a crystal. Its own atoms' chemical potentials are on average 0.06 eV higher than those that are used, and one element's may be many times that, which would shift the formation energies, but not the levels.", "The level (+1/−1) lies so near the conduction-band bottom that the charge −1 may not be stable. Only the nearest neighbours are listed, so longer bonds may be left out."], "on_the_method": {"known_error": "Twenty donors' levels were 0.15 eV from measured ones on average, but the seven deeper than 0.1 eV were 0.4 off and the worst 1.4; formation energies were 0.5 eV off for Schottky and Frenkel pairs, nearly all in halides, and a like calculation of neutral oxygen vacancies was 0.8 eV off."}}, "run_times": {"this_property": ["Our DFT code, r²SCAN single point, 2 runs (6 atoms): 5 s (72 k-points) and 8 s (243 k-points) on 4 vCPUs.", "Our DFT code, r²SCAN single point with band energies (6 atoms, 192 k-points, bands at 124 k-points): 11 s on 16 vCPUs (Intel Xeon).", "Our DFT code, r²SCAN single point with band energies, 2 runs (6 atoms, 192 k-points): 6 s (bands at 15 k-points) and 14 s (bands at 39 k-points) on 4 vCPUs.", "Our DFT code, HSE06 single point with band energies, 2 runs (6 atoms, 144 k-points): 58 s (bands at 1 k-point) and 1.9 min (bands at 5 k-points) on 16 vCPUs.", "Our DFT code, r²SCAN single point with band energies (6 atoms, 144 k-points, bands at 4 k-points): 9 s on 4 vCPUs (Intel Xeon Platinum 8488C).", "Our DFT code, r²SCAN DFPT Γ-point phonons, permittivity and Born charges with their ground state (6 atoms, 243 k-points, 1,125-point k-mesh for the density and further k-points of its own for the field's response): 12 min on 4 vCPUs (Intel Xeon Platinum 8488C).", "pydefect, finite-size charge corrections, 13 runs: 2 to 3 s each on 4 vCPUs, summing to 35 s.", "Its runs, timed or not, include those on the perfect crystal, and any on an element, but not those behind its hull of competing phases."]}}